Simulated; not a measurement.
{"formula": "K2SnF6", "space_group": "P4_2/mnm", "property": "spin–orbit splittings at the band edges", "method": {"name": "r²SCAN with spin–orbit coupling", "program": "dft", "known_error": "In our tests on 11 semiconductors with no atom heavier than tellurium, r²SCAN's split-off energies were typically 5% under the measured ones (in Carrier and Wei, arXiv:cond-mat/0403409), while its gaps are usually too narrow, and its spin splittings have had only one test against measurement (Sakano et al., arXiv:1205.3005)."}, "notes": ["The bands, and so the gap, were made self-consistent with spin–orbit coupling, with no atom moved.", "The crystal has an inversion, which with time reversal keeps every level twofold, so no band's spins are split.", "The remaining notes are on the crystal's structure and ground state.", "The gap of a halide in r²SCAN is typically 25 to 35% too narrow, by our tests."], "values": {"r²SCAN_gap_without_the_coupling_eV": 6.43, "r²SCAN_gap_with_the_coupling_eV": 6.43, "valence_top_at": "Γ", "conduction_bottom_at": "Γ", "valence_spin_splitting_meV": 0, "valence_spin_splitting_coefficient_α_eV_Å": 0, "conduction_spin_splitting_meV": 0, "conduction_spin_splitting_coefficient_α_eV_Å": 0}, "structure": {"cell": {"a": 5.526, "c": 11.208}, "sites": [["K", "4e", 0, 0, 0.3371], ["Sn", "2a", 0, 0, 0], ["F", "4f", 0.2529, 0.2529, 0], ["F", "8j", 0.3268, 0.3268, 0.3713]], "relaxed_in": "r²SCAN", "starting_structure": "a guess, made by putting other elements into another crystal's structure, and relaxing or resizing it with learned potentials"}, "ground_state": {"method": "r²SCAN", "program": "dft", "energy_above_hull_meV_per_atom": 17, "magnetic_order": "none"}, "notes_on_the_results": {"notes": ["Without the coupling, neither edge is a threefold level that lies clear of the other bands, so no split-off energy is given.", "The remaining notes are on the crystal's structure and ground state.", "The crystal lies 17 meV per atom above another structure of this formula, one from the Materials Project in space group P-3m1."]}, "run_times": {"this_property": ["r²SCAN+SOC single point with band energies (18 atoms, 32 k-points, with a search for the band edges over many further k-points): 14 s on 16 vCPUs (Intel Xeon)."]}}